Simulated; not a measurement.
{"formula": "AgCu2VSe4", "space_group": "P-42m", "property": "infrared spectrum", "method": {"name": "r²SCAN, from the harmonic vibrations at Γ and the Born charges", "program": "dft", "known_error": "In our tests of r²SCAN on 200 measured infrared and Raman lines of 41 crystals, half of the frequencies were within 1.6% and nine in ten within 7%, soft ones worst, but no intensity was compared with a measurement."}, "notes": ["By symmetry, the optical modes are 2A1 + B1, seen in Raman spectra alone; 4B2 + 6E, seen in both Raman and infrared spectra; and 2A2, seen in neither.", "Only a few kinds of bond are examined in naming a mode's motion, so it may also stretch others.", "The lines are at their harmonic, transverse frequencies. Stability away from Γ wasn't calculated. Intensities are areas, averaged over directions and for a mole of the formula as it's written. A relative one has the largest as 100, and is null where symmetry forbids the line. Brackets give the direction of the field that is absorbed. Only the main shares of the kinetic energy are given.", "The remaining notes are on the crystal's structure and ground state.", "r²SCAN puts Cu's and Ag's filled d levels too high, so such a compound's gap is typically 0.6 to 1.1 eV too narrow, and can close."], "structure": {"cell": {"a": 5.614, "c": 6.082}, "sites": [["Ag", "1a", 0, 0, 0], ["Cu", "2f", 0.5, 0, 0.5], ["V", "1c", 0, 0, 0.5], ["Se", "4n", 0.2466, 0.2466, 0.2834]], "relaxed_in": "r²SCAN", "starting_structure": "a calculated one, made by putting other elements into a structure from the Materials Project or the Crystallography Open Database and relaxing it with the learned potential PET-OMat"}, "values": {"infrared_active_lines": 10, "strongest_line_cm-1": 340, "its_intensity_km_per_mol": 141, "total_intensity_km_per_mol": 252, "highest_polar_longitudinal_frequency_cm-1": 344, "lines": [{"frequency_cm-1": 53, "symmetry": "E (⊥ c)", "relative_intensity": 0, "raman_active": true, "kinetic_energy": "Ag 49%, Se 30%, Cu 20%"}, {"frequency_cm-1": 73, "symmetry": "A2", "relative_intensity": null, "raman_active": false, "kinetic_energy": "Cu 57%, Se 43%"}, {"frequency_cm-1": 102, "symmetry": "B2 (∥ c)", "relative_intensity": 10, "raman_active": true, "kinetic_energy": "Ag 56%, Se 34%"}, {"frequency_cm-1": 130, "symmetry": "E (⊥ c)", "relative_intensity": 8, "raman_active": true, "kinetic_energy": "Cu 49%, Se 35%, Ag 16%"}, {"frequency_cm-1": 141, "symmetry": "E (⊥ c)", "relative_intensity": 22, "raman_active": true, "kinetic_energy": "Se 60%"}, {"frequency_cm-1": 162, "symmetry": "B2 (∥ c)", "relative_intensity": 2, "raman_active": true, "kinetic_energy": "Cu 43%, Se 30%, V 16%"}, {"frequency_cm-1": 185, "symmetry": "A1", "relative_intensity": null, "raman_active": true, "kinetic_energy": "Se 100%"}, {"frequency_cm-1": 190, "symmetry": "E (⊥ c)", "relative_intensity": 3, "raman_active": true, "kinetic_energy": "Se 50%, Cu 44%", "motion": "stretches Cu–Se"}, {"frequency_cm-1": 192, "symmetry": "B1", "relative_intensity": null, "raman_active": true, "kinetic_energy": "Se 100%", "motion": "stretches Cu–Se"}, {"frequency_cm-1": 197, "symmetry": "B2 (∥ c)", "relative_intensity": 0, "raman_active": true, "kinetic_energy": "Se 56%, Cu 28%"}, {"frequency_cm-1": 204, "symmetry": "A2", "relative_intensity": null, "raman_active": false, "kinetic_energy": "Se 57%, Cu 43%", "motion": "stretches Cu–Se"}, {"frequency_cm-1": 214, "symmetry": "E (⊥ c)", "relative_intensity": 0, "raman_active": true, "kinetic_energy": "Se 51%, Cu 49%", "motion": "stretches Cu–Se"}, {"frequency_cm-1": 225, "symmetry": "A1", "relative_intensity": null, "raman_active": true, "kinetic_energy": "Se 100%"}, {"frequency_cm-1": 327, "symmetry": "B2 (∥ c)", "relative_intensity": 33, "raman_active": true, "kinetic_energy": "V 69%, Se 27%", "motion": "stretches V–Se"}, {"frequency_cm-1": 340, "symmetry": "E (⊥ c)", "relative_intensity": 100, "raman_active": true, "kinetic_energy": "V 75%, Se 22%", "motion": "stretches V–Se"}]}, "ground_state": {"method": "r²SCAN", "program": "dft", "energy_above_hull_meV_per_atom": 0, "magnetic_order": "none"}, "notes_on_the_results": {"notes": ["The Born charges, as means over directions and each element's atoms, are 0.45 for Ag, 0.18 for Cu, 1.19 for V and −0.50 for Se. A line's dipole needn't follow from the mean Born charges, since their principal values run from −1.78 to 0.14 for Se."]}, "run_times": {"this_property": ["r²SCAN DFPT Γ-point phonons, permittivity and Born charges with their ground state (8 atoms, 108 k-points, further k-points of its own for the field's response): 23 s on 16 vCPUs (AMD EPYC)."]}}